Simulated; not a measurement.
{"formula": "ZnS", "space_group": "P3m1", "property": "spontaneous polarisation and its reversal", "method": {"name": "r²SCAN, by the Berry phase along a path from a relaxed non-polar structure, at 0 K", "program": "The DFT code, with our own scripts for that structure, the path, the branch and the barrier", "known_error": "The error of these figures isn't known, since our tests against measurement counted no such run."}, "notes": ["Of six far references that were found, DFT was given only the two that a learned potential, PET-OMat, chose after relaxing each itself. No value here is the potential's.", "References were sought only in the crystal's primitive cell. An antipolar order that needs a larger cell wasn't tried, and could lie far lower, even below the crystal.", "The search can miss a real ferroelectric, as in our tests it did NaNO₂, which reverses by turning its groups.", "The remaining notes are on the crystal's structure and ground state.", "The gap in r²SCAN is typically 20 to 30% too narrow, by our tests."], "caution": "Some of these results are doubtful; see the notes after them.", "values": {"spontaneous_polarisation_μC_per_cm2": null, "switching_barrier_upper_bound_meV_per_atom": null, "polar_well_depth_upper_bound_meV_per_atom": null, "ideal_switching_field_upper_bound_MV_per_cm": null}, "structure": {"cell": {"a": 3.81, "c": 24.91}, "sites": [["Zn", "1a", 0, 0, 0], ["Zn", "1a", 0, 0, 0.2504], ["Zn", "1a", 0, 0, 0.6253], ["Zn", "1b", "1/3", "2/3", 0.1251], ["Zn", "1b", "1/3", "2/3", 0.3755], ["Zn", "1b", "1/3", "2/3", 0.7502], ["Zn", "1c", "2/3", "1/3", 0.5004], ["Zn", "1c", "2/3", "1/3", 0.8751], ["S", "1a", 0, 0, 0.0937], ["S", "1a", 0, 0, 0.3442], ["S", "1a", 0, 0, 0.719], ["S", "1b", "1/3", "2/3", 0.2189], ["S", "1b", "1/3", "2/3", 0.4691], ["S", "1b", "1/3", "2/3", 0.8439], ["S", "1c", "2/3", "1/3", 0.594], ["S", "1c", "2/3", "1/3", 0.9688]], "relaxed_in": "r²SCAN", "starting_structure": "a calculated one from the Materials Project"}, "ground_state": {"method": "r²SCAN", "program": "dft", "energy_above_hull_meV_per_atom": 0, "magnetic_order": "none"}, "notes_on_the_results": {"notes": ["This run failed a check, so its figures are only in these notes, as calculated, and aren't given as values. The route that was found is so long and so high that it says little of the crystal's own polarisation.", "The polarisation came out as 63.7 μC/cm², along +c. The polarisation is the change from the reference, a non-polar structure halfway to the reversed crystal, on the one branch that the Berry phase follows over 11 points of a path from there to the crystal, which are interpolated and not relaxed. It is the charge that this route carries, and one that moves other atoms, or turns whole molecules, can give another size or the opposite sign.", "Relaxed with its symmetry held, the reference has space group P-1, and came out 349 meV per atom above the crystal.", "With its own axes and origin, it has a = 3.886 Å, b = 4.082 Å, c = 23.231 Å, alpha = 88.03°, beta = 86.09° and gamma = 62.66°, with Zn at 1a (0, 0, 0), Zn at 1f (0.5, 0, 0.5), Zn at 2i (0.0274, 0.5708, 0.618), Zn at 2i (0.0584, 0.4369, 0.1398), Zn at 2i (0.3101, 0.9008, 0.7571), S at 1c (0, 0.5, 0), S at 1g (0, 0.5, 0.5), S at 2i (0.0158, 0.4496, 0.252), S at 2i (0.2665, 0.9137, 0.8697) and S at 2i (0.356, 0.9209, 0.6222).", "From the reference to the crystal, the crystal's sites move along the polarisation by Zn1 +1.14, Zn2 +0.42, Zn3 +0.78, Zn4 +0.78, Zn5 +0.96, Zn6 +0.95, Zn7 +0.61, Zn8 +0.60, S1 −0.01, S2 −0.04, S3 +0.07, S4 −0.13, S5 −0.06, S6 +0.05, S7 0.00 and S8 +0.13 Å, measured from the mean of the S atoms. The largest shift in any direction is 2.23 Å, of Zn.", "Barrier to reversal: at most 363 meV per atom, at 67% of the way from the crystal to the reference. The points between the two are interpolated and not relaxed, so the hump may be far smaller or absent on a better path, and another route could be easier. Without the hump, the barrier would be the reference's own height.", "Ideal switching field: at most 161 MV/cm, from the path's steepest slope of the energy against the polarisation, with the whole crystal turning over at once. Real crystals switch at far lower fields, by moving the walls between domains, if they don't break down first.", "The path has a gap at every point that was calculated, and the reference's is 1.56 eV.", "Another reference, in space group P-3m1, lies 155 meV per atom above the crystal, so the polar well is at most that deep. Its unrelaxed path's barrier is 368 meV per atom. It gives the same polarisation.", "The search found only far references, which take a large shear, or a shift of over 1.2 Å for some atom or 0.56 Å as a root mean square. A real crystal may well not switch by so long a route.", "A path with a barrier of over 300 meV per atom doesn't show that a field could reverse the crystal."]}, "run_times": {"this_property": ["The learned potential PET-OMat, screening of polarisation-switching paths (16 atoms, 6 paths): 44 s on 4 vCPUs (AMD EPYC).", "r²SCAN relaxation, 6 runs (16 atoms): from 8 s (36 k-points, 2 steps) to 25 s (36 k-points, 14 steps) on 16 vCPUs (AMD EPYC), summing to 92 s.", "r²SCAN single point (4 atoms, 432 k-points): 7 s on 4 vCPUs (AMD EPYC).", "r²SCAN single point with band energies, 5 runs: from 4 s (4 atoms, 108 k-points, bands at 17 k-points) to 17 s (16 atoms, 36 k-points, bands at 15 k-points) on 4 vCPUs (AMD EPYC), summing to 40 s.", "r²SCAN single point with band energies (16 atoms, 36 k-points, bands at 116 k-points): 14 s on 16 vCPUs (AMD EPYC).", "r²SCAN single point with Berry-phase polarisation, 12 runs (16 atoms): from 19 s to 39 s (both of those: 98 k-points) on 4 vCPUs (AMD EPYC), summing to 6.2 min.", "r²SCAN single point with Berry-phase polarisation, 10 runs (16 atoms, 162 k-points): 18 to 23 s each on 16 vCPUs (AMD EPYC), summing to 3.4 min.", "Together these used 1.9 vCPU-hours."]}}